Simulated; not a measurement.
{"material": "amorphous Ta₂Ti₂O₉ on GaSb", "family": "amorphous insulators on silicon, germanium and other cubic channels", "design": {"channel": "GaSb", "host": "Ta", "guest": "Ti", "share": 0.5, "nitrogen": 0}, "what": "one periodic stack of amorphous Ta₂Ti₂O₉ and GaSb(001), with two interfaces", "formula": "Ga48Ta24Ti24O120Sb40", "method": "A stack is periodic, with two abrupt interfaces on GaSb(001), and has no native oxide, interlayer, hydrogen or fixed charge. Both of the channel's faces end in Ga. The insulator has just enough extra anions to take the electrons of the faces' cut bonds. The insulator was melted and quenched between the faces by the learned potential PET-MAD, with every mass set to 25 u, under restraints that keep the channel whole, its back bonds free of anions, the anions apart and the film unpolarised. Then r²SCAN relaxed it for up to about eight steps at one k-point, with the channel's inner planes held, and lined up the two sides by the potentials at their atoms. The insulator's edges are medians over 6 cells of the glass alone, which PET-MAD quenched and r²SCAN relaxed. They are from PBE0 with 1/ε∞ of exact exchange, in one snapshot of PET-MAD's zero-point and 300 K vibrations. The channel's edges are HSE06's at r²SCAN's lattice, with the valence edge raised as spin–orbit coupling raises r²SCAN's. The code is our DFT code, but for the channel's lattice and spin–orbit shift and the glass's ε∞, which are VASP's.", "check_against_measurements": {"summary": "This method failed its check, against internal photoemission from one group on 12 channels and photoemission from seven groups on silicon. Between channels, a change in the insulator's conduction edge over the channel's valence edge was 0.68 eV off (root mean square), where 0.5 was allowed and predicting no change gives 0.70. A change of insulator was 0.69 eV off for electrons, against 0.64, and 0.87 for holes, against 0.92. Without silica, both were about twice as far off as predicting no change. Against internal photoemission, the conduction edges of insulators other than silica lay 0.5 eV too low on silicon, on average, and 0.5 eV too high on germanium. Barriers for holes were 0.7 eV too high on average, and Al₂O₃'s and HfO₂'s on silicon 0.9 to 2.3 eV too high. Nine of the alloy channels weren't compared, SiGe among them. The channel's gap, which the barrier for electrons subtracts, is unchecked, as are the density, the permittivity and the bonds.", "properties": {}}, "caveats": ["The potential feels no long-range field, and it sets where the ions near the interface end up, and so the interface's dipole. Melting eight pairs again in r²SCAN moved their mean barriers by up to 0.7 eV, and the standard errors leave that out.", "A stack has a gap if r²SCAN gives it over 0.3 eV at its one k-point. The others are averaged in, and the mean is unsound if they are the majority.", "By our own rule, a cell is partly crystallised if its cations' strongest Bragg peak is over half a perfect crystal's. Glassy ones have 0.15 to 0.4 of it, and some lie between.", "The hybrid's gaps of these glasses can miss those of real films by about 2 eV either way. Silica's is 9.9 eV against a measured 8.9 (Afanas'ev and Stesmans, 2000)."], "this_stack": {"electron_barrier_ev": 1.256, "hole_barrier_ev": 3.379, "r2scan_gap_at_one_k_point_ev": 0.996}, "mean_of_all_stacks": {"electron_barrier_ev": 1.053, "hole_barrier_ev": 3.582, "percent_with_a_gap": 100.0}, "partly_crystallised": false, "strongest_bragg_peak_of_the_cations": 0.204, "mean_atom_of_the_channel_faces": {"bonds_to_insulator_anions": 1.938, "bonds_to_insulator_cations": 0.0, "bonds_along_the_face": 0.0, "share_with_under_four_bonds": 0.062}, "largest_force_left_ev_angstrom": 0.144, "quench_ps": 13.8, "structure_from_learned_potential": {"lattice_angstrom": [[12.272, 0.0, 0.0], [0.0, 12.272, 0.0], [0.0, 0.0, 34.107]], "sites_fractional": [["Ga", 0.9545, 0.9382, 0.4416], ["Ga", 0.2865, 0.3008, 0.4542], ["Ga", 0.018, 0.5017, 0.466], ["Ga", 0.305, 0.7834, 0.4472], ["Ga", 0.4827, 0.9922, 0.4476], ["Ga", 0.7544, 0.2687, 0.4647], ["Ga", 0.4827, 0.4817, 0.4409], ["Ga", 0.7564, 0.7629, 0.4382], ["Sb", 0.1187, 0.3751, 0.4105], ["Sb", 0.3712, 0.1393, 0.408], ["Sb", 0.1325, 0.8677, 0.4066], ["Sb", 0.3742, 0.6268, 0.4], ["Sb", 0.6369, 0.3706, 0.4051], ["Sb", 0.8613, 0.1189, 0.4113], ["Sb", 0.6171, 0.8828, 0.4009], ["Sb", 0.8873, 0.6194, 0.4044], ["Ga", 0.9942, 0.2433, 0.3637], ["Ga", 0.2493, 0.0066, 0.3624], ["Ga", 0.0016, 0.7492, 0.3596], ["Ga", 0.2404, 0.4984, 0.3609], ["Ga", 0.5028, 0.2497, 0.361], ["Ga", 0.751, 0.0026, 0.3592], ["Ga", 0.5006, 0.7496, 0.3577], ["Ga", 0.7557, 0.5031, 0.3602], ["Sb", 0.125, 0.125, 0.3148], ["Sb", 0.375, 0.375, 0.3148], ["Sb", 0.125, 0.625, 0.3148], ["Sb", 0.375, 0.875, 0.3148], ["Sb", 0.625, 0.125, 0.3148], ["Sb", 0.875, 0.375, 0.3148], ["Sb", 0.625, 0.625, 0.3148], ["Sb", 0.875, 0.875, 0.3148], ["Ga", 0.0, 0.0, 0.2699], ["Ga", 0.25, 0.25, 0.2699], ["Ga", 0.0, 0.5, 0.2699], ["Ga", 0.25, 0.75, 0.2699], ["Ga", 0.5, 0.0, 0.2699], ["Ga", 0.75, 0.25, 0.2699], ["Ga", 0.5, 0.5, 0.2699], ["Ga", 0.75, 0.75, 0.2699], ["Sb", 0.125, 0.375, 0.2249], ["Sb", 0.375, 0.125, 0.2249], ["Sb", 0.125, 0.875, 0.2249], ["Sb", 0.375, 0.625, 0.2249], ["Sb", 0.625, 0.375, 0.2249], ["Sb", 0.875, 0.125, 0.2249], ["Sb", 0.625, 0.875, 0.2249], ["Sb", 0.875, 0.625, 0.2249], ["Ga", 0.0, 0.25, 0.1799], ["Ga", 0.25, 0.0, 0.1799], ["Ga", 0.0, 0.75, 0.1799], ["Ga", 0.25, 0.5, 0.1799], ["Ga", 0.5, 0.25, 0.1799], ["Ga", 0.75, 0.0, 0.1799], ["Ga", 0.5, 0.75, 0.1799], ["Ga", 0.75, 0.5, 0.1799], ["Sb", 0.125, 0.125, 0.1349], ["Sb", 0.375, 0.375, 0.1349], ["Sb", 0.125, 0.625, 0.1349], ["Sb", 0.375, 0.875, 0.1349], ["Sb", 0.625, 0.125, 0.1349], ["Sb", 0.875, 0.375, 0.1349], ["Sb", 0.625, 0.625, 0.1349], ["Sb", 0.875, 0.875, 0.1349], ["Ga", 0.9949, 0.0037, 0.0898], ["Ga", 0.2479, 0.2603, 0.0863], ["Ga", 0.0053, 0.4968, 0.0915], ["Ga", 0.2482, 0.7537, 0.0909], ["Ga", 0.4987, 0.998, 0.0871], ["Ga", 0.7478, 0.251, 0.0895], ["Ga", 0.4961, 0.4972, 0.0902], ["Ga", 0.7401, 0.7612, 0.0912], ["Sb", 0.1161, 0.3864, 0.039], ["Sb", 0.3787, 0.134, 0.0428], ["Sb", 0.1311, 0.8875, 0.0478], ["Sb", 0.3555, 0.6144, 0.0472], ["Sb", 0.6223, 0.3762, 0.0458], ["Sb", 0.8657, 0.1224, 0.0436], ["Sb", 0.6137, 0.8624, 0.0396], ["Sb", 0.8859, 0.6423, 0.0567], ["Ga", 0.0058, 0.2339, 0.0002], ["Ga", 0.2147, 0.0459, 0.0038], ["Ga", 0.9986, 0.763, 0.0085], ["Ga", 0.1986, 0.5549, 0.9935], ["Ga", 0.5318, 0.2245, 0.9977], ["Ga", 0.7165, 0.018, 0.9991], ["Ga", 0.4781, 0.7193, 0.9996], ["Ga", 0.7666, 0.5133, 0.0174], ["Ti", 0.5603, 0.086, 0.5372], ["O", 0.0318, 0.1355, 0.7091], ["Ti", 0.0956, 0.2549, 0.7361], ["O", 0.3196, 0.1912, 0.6026], ["O", 0.1224, 0.1884, 0.6376], ["O", 0.8791, 0.5405, 0.9176], ["O", 0.8383, 0.2608, 0.7932], ["O", 0.253, 0.9984, 0.954], ["Ta", 0.8384, 0.1903, 0.5502], ["O", 0.542, 0.5812, 0.4749], ["O", 0.5944, 0.5796, 0.8757], ["Ta", 0.9795, 0.8544, 0.8437], ["Ti", 0.6974, 0.404, 0.5503], ["Ti", 0.9319, 0.2014, 0.9005], ["Ti", 0.2082, 0.2838, 0.6131], ["O", 0.0959, 0.5684, 0.63], ["O", 0.6099, 0.8967, 0.872], ["Ta", 0.1657, 0.6674, 0.5278], ["Ta", 0.4448, 0.266, 0.5839], ["Ti", 0.2122, 0.5031, 0.7503], ["O", 0.2288, 0.2148, 0.7392], ["O", 0.5629, 0.053, 0.4867], ["O", 0.9613, 0.2769, 0.9508], ["O", 0.1449, 0.7909, 0.7384], ["O", 0.7251, 0.7031, 0.4881], ["O", 0.1923, 0.7683, 0.6602], ["O", 0.5138, 0.4837, 0.7096], ["Ti", 0.7679, 0.3587, 0.7591], ["Ta", 0.953, 0.5162, 0.8654], ["O", 0.8156, 0.9301, 0.6057], ["O", 0.9923, 0.0011, 0.8357], ["O", 0.8505, 0.5438, 0.6544], ["Ti", 0.8895, 0.0421, 0.6229], ["Ta", 0.6547, 0.2394, 0.6306], ["O", 0.4907, 0.0273, 0.7101], ["O", 0.6249, 0.1197, 0.9796], ["O", 0.348, 0.9091, 0.8772], ["O", 0.682, 0.6354, 0.7161], ["O", 0.4067, 0.7173, 0.5935], ["O", 0.128, 0.5182, 0.5054], ["O", 0.7799, 0.1632, 0.615], ["O", 0.2582, 0.0157, 0.6759], ["Ta", 0.3937, 0.9456, 0.6816], ["O", 0.5942, 0.3523, 0.8659], ["O", 0.1944, 0.5749, 0.699], ["Ti", 0.0938, 0.7151, 0.6243], ["Ti", 0.5014, 0.4587, 0.8452], ["O", 0.8213, 0.3366, 0.5673], ["O", 0.4541, 0.1998, 0.7548], ["O", 0.6982, 0.7157, 0.8199], ["Ti", 0.6115, 0.9919, 0.9121], ["O", 0.928, 0.3642, 0.8889], ["O", 0.106, 0.4031, 0.7232], ["O", 0.8473, 0.8791, 0.8754], ["Ta", 0.6052, 0.7407, 0.862], ["Ti", 0.2606, 0.5191, 0.8907], ["Ti", 0.4107, 0.6882, 0.7885], ["O", 0.2658, 0.2251, 0.8178], ["O", 0.6487, 0.2942, 0.7465], ["Ti", 0.2207, 0.4098, 0.5369], ["O", 0.7872, 0.7525, 0.6649], ["O", 0.3822, 0.406, 0.4671], ["Ti", 0.8117, 0.7844, 0.6127], ["Ti", 0.8039, 0.6147, 0.8076], ["O", 0.0861, 0.5905, 0.8906], ["O", 0.8324, 0.4666, 0.7215], ["O", 0.1489, 0.7435, 0.5749], ["O", 0.6955, 0.4989, 0.7777], ["O", 0.8695, 0.2202, 0.4972], ["O", 0.9987, 0.3792, 0.6582], ["O", 0.5964, 0.3463, 0.586], ["Ti", 0.1175, 0.0723, 0.6688], ["Ti", 0.1094, 0.7055, 0.9233], ["Ti", 0.4053, 0.424, 0.6751], ["O", 0.0428, 0.4363, 0.8317], ["O", 0.8236, 0.4899, 0.8349], ["O", 0.7415, 0.9625, 0.9442], ["Ti", 0.8578, 0.4006, 0.6736], ["O", 0.0436, 0.2074, 0.8601], ["Ti", 0.3898, 0.5709, 0.5874], ["Ta", 0.3464, 0.2925, 0.774], ["Ta", 0.8458, 0.1163, 0.7239], ["O", 0.3484, 0.3889, 0.5728], ["O", 0.6029, 0.1296, 0.8932], ["O", 0.5058, 0.5513, 0.5559], ["O", 0.2199, 0.4073, 0.7929], ["O", 0.5073, 0.6179, 0.9594], ["O", 0.3652, 0.816, 0.7073], ["O", 0.6685, 0.7327, 0.9148], ["O", 0.0539, 0.2391, 0.7884], ["Ti", 0.5783, 0.1524, 0.7285], ["O", 0.9216, 0.6653, 0.8405], ["O", 0.7145, 0.5498, 0.5441], ["Ta", 0.5798, 0.5673, 0.7476], ["O", 0.3778, 0.8063, 0.976], ["O", 0.7088, 0.117, 0.5427], ["Ta", 0.148, 0.3152, 0.8349], ["O", 0.6872, 0.4331, 0.9323], ["O", 0.9436, 0.1044, 0.5743], ["O", 0.1313, 0.8184, 0.8453], ["O", 0.1334, 0.3521, 0.5737], ["O", 0.3088, 0.6248, 0.7552], ["O", 0.2385, 0.7757, 0.9152], ["O", 0.4391, 0.3628, 0.81], ["Ta", 0.5164, 0.828, 0.5872], ["O", 0.0124, 0.8142, 0.9081], ["O", 0.8432, 0.727, 0.5591], ["O", 0.3168, 0.8073, 0.7986], ["O", 0.4586, 0.9046, 0.635], ["O", 0.3842, 0.895, 0.4633], ["Ta", 0.5986, 0.6329, 0.5203], ["O", 0.5159, 0.29, 0.9488], ["O", 0.5129, 0.9632, 0.5608], ["O", 0.5485, 0.1512, 0.601], ["O", 0.0948, 0.5917, 0.7733], ["O", 0.776, 0.2533, 0.9233], ["O", 0.4613, 0.7394, 0.8444], ["O", 0.4939, 0.5589, 0.8005], ["O", 0.461, 0.2041, 0.5347], ["O", 0.9586, 0.7638, 0.6213], ["O", 0.0249, 0.9929, 0.6414], ["O", 0.0319, 0.7232, 0.5061], ["O", 0.8455, 0.1507, 0.8606], ["O", 0.2229, 0.3005, 0.5033], ["O", 0.2037, 0.3823, 0.8798], ["O", 0.9475, 0.0569, 0.9243], ["Ta", 0.8287, 0.6356, 0.697], ["O", 0.7054, 0.0847, 0.7433], ["O", 0.6772, 0.3408, 0.504], ["Ta", 0.8469, 0.3992, 0.9381], ["O", 0.7229, 0.6079, 0.9787], ["O", 0.9642, 0.8221, 0.7899], ["O", 0.4679, 0.3215, 0.646], ["O", 0.979, 0.6878, 0.7025], ["O", 0.8729, 0.835, 0.4689], ["O", 0.3962, 0.5325, 0.6398], ["O", 0.863, 0.4212, 0.992], ["Ta", 0.8778, 0.6972, 0.5089], ["O", 0.0912, 0.6713, 0.977], ["O", 0.263, 0.7303, 0.4955], ["O", 0.8638, 0.649, 0.7597], ["O", 0.2629, 0.5649, 0.556], ["O", 0.401, 0.4744, 0.8823], ["Ta", 0.9359, 0.1521, 0.8151], ["O", 0.9046, 0.5487, 0.4982], ["O", 0.914, 0.0615, 0.77], ["Ta", 0.0204, 0.7109, 0.7556], ["O", 0.4868, 0.9602, 0.9365], ["Ta", 0.6367, 0.5906, 0.9344], ["O", 0.5393, 0.7658, 0.5342], ["Ta", 0.3437, 0.8964, 0.934], ["Ti", 0.2427, 0.7246, 0.7071], ["Ti", 0.1188, 0.4657, 0.6677], ["O", 0.8498, 0.2677, 0.7145], ["Ta", 0.2811, 0.7897, 0.8509], ["O", 0.5148, 0.7117, 0.7537], ["Ta", 0.6235, 0.2743, 0.9108], ["O", 0.277, 0.6342, 0.8542], ["O", 0.2405, 0.3824, 0.6534], ["O", 0.6505, 0.7809, 0.6029], ["O", 0.2445, 0.5526, 0.942], ["O", 0.7316, 0.3619, 0.6494], ["Ta", 0.8897, 0.9188, 0.9277], ["O", 0.619, 0.1817, 0.6788], ["O", 0.9183, 0.8535, 0.9766], ["O", 0.3326, 0.403, 0.7306], ["O", 0.8437, 0.0456, 0.6768], ["O", 0.1156, 0.1429, 0.9913]]}, "structure_after_r2scan": {"lattice_angstrom": [[12.272, 0.0, 0.0], [0.0, 12.272, 0.0], [0.0, 0.0, 34.107]], "sites_fractional": [["Ga", 0.9603, 0.9321, 0.4426], ["Ga", 0.2918, 0.2929, 0.4528], ["Ga", 0.0236, 0.498, 0.4641], ["Ga", 0.3068, 0.7791, 0.4459], ["Ga", 0.4861, 0.9841, 0.4462], ["Ga", 0.7617, 0.2515, 0.4636], ["Ga", 0.4836, 0.4759, 0.4398], ["Ga", 0.7628, 0.7571, 0.4383], ["Sb", 0.1226, 0.3687, 0.4105], ["Sb", 0.3783, 0.1352, 0.4077], ["Sb", 0.1362, 0.8666, 0.4065], ["Sb", 0.3755, 0.6217, 0.3998], ["Sb", 0.6422, 0.3668, 0.4063], ["Sb", 0.8632, 0.1087, 0.411], ["Sb", 0.6206, 0.8734, 0.4013], ["Sb", 0.8923, 0.6161, 0.4035], ["Ga", 0.9938, 0.2418, 0.3633], ["Ga", 0.2515, 0.0078, 0.362], ["Ga", 0.0037, 0.7509, 0.3592], ["Ga", 0.2395, 0.4965, 0.3605], ["Ga", 0.5058, 0.2509, 0.3609], ["Ga", 0.7475, 0.998, 0.3585], ["Ga", 0.4989, 0.7464, 0.3572], ["Ga", 0.7541, 0.5008, 0.36], ["Sb", 0.125, 0.125, 0.3148], ["Sb", 0.375, 0.375, 0.3148], ["Sb", 0.125, 0.625, 0.3148], ["Sb", 0.375, 0.875, 0.3148], ["Sb", 0.625, 0.125, 0.3148], ["Sb", 0.875, 0.375, 0.3148], ["Sb", 0.625, 0.625, 0.3148], ["Sb", 0.875, 0.875, 0.3148], ["Ga", 0.0, 0.0, 0.2699], ["Ga", 0.25, 0.25, 0.2699], ["Ga", 0.0, 0.5, 0.2699], ["Ga", 0.25, 0.75, 0.2699], ["Ga", 0.5, 0.0, 0.2699], ["Ga", 0.75, 0.25, 0.2699], ["Ga", 0.5, 0.5, 0.2699], ["Ga", 0.75, 0.75, 0.2699], ["Sb", 0.125, 0.375, 0.2249], ["Sb", 0.375, 0.125, 0.2249], ["Sb", 0.125, 0.875, 0.2249], ["Sb", 0.375, 0.625, 0.2249], ["Sb", 0.625, 0.375, 0.2249], ["Sb", 0.875, 0.125, 0.2249], ["Sb", 0.625, 0.875, 0.2249], ["Sb", 0.875, 0.625, 0.2249], ["Ga", 0.0, 0.25, 0.1799], ["Ga", 0.25, 0.0, 0.1799], ["Ga", 0.0, 0.75, 0.1799], ["Ga", 0.25, 0.5, 0.1799], ["Ga", 0.5, 0.25, 0.1799], ["Ga", 0.75, 0.0, 0.1799], ["Ga", 0.5, 0.75, 0.1799], ["Ga", 0.75, 0.5, 0.1799], ["Sb", 0.125, 0.125, 0.1349], ["Sb", 0.375, 0.375, 0.1349], ["Sb", 0.125, 0.625, 0.1349], ["Sb", 0.375, 0.875, 0.1349], ["Sb", 0.625, 0.125, 0.1349], ["Sb", 0.875, 0.375, 0.1349], ["Sb", 0.625, 0.625, 0.1349], ["Sb", 0.875, 0.875, 0.1349], ["Ga", 0.9966, 0.0011, 0.0894], ["Ga", 0.2507, 0.2584, 0.0861], ["Ga", 0.0071, 0.4952, 0.0919], ["Ga", 0.2506, 0.7516, 0.0905], ["Ga", 0.4994, 0.9966, 0.087], ["Ga", 0.7494, 0.2488, 0.0893], ["Ga", 0.4988, 0.4934, 0.09], ["Ga", 0.7424, 0.7592, 0.091], ["Sb", 0.1164, 0.3833, 0.0388], ["Sb", 0.3799, 0.1303, 0.0415], ["Sb", 0.1324, 0.8841, 0.0464], ["Sb", 0.3577, 0.6101, 0.0464], ["Sb", 0.6227, 0.3708, 0.0441], ["Sb", 0.8666, 0.1187, 0.0426], ["Sb", 0.6157, 0.8606, 0.0388], ["Sb", 0.8873, 0.6385, 0.0559], ["Ga", 0.0087, 0.2286, 0.0001], ["Ga", 0.2162, 0.0422, 0.0026], ["Ga", 0.0024, 0.7558, 0.0076], ["Ga", 0.2026, 0.5476, 0.9938], ["Ga", 0.5334, 0.2181, 0.9957], ["Ga", 0.7173, 0.0152, 0.9978], ["Ga", 0.4819, 0.7172, 0.9995], ["Ga", 0.7716, 0.5044, 0.0175], ["Ti", 0.5697, 0.0706, 0.5358], ["O", 0.0431, 0.1292, 0.7073], ["Ti", 0.1059, 0.2441, 0.7359], ["O", 0.3294, 0.177, 0.6023], ["O", 0.1295, 0.1781, 0.6353], ["O", 0.8784, 0.5305, 0.915], ["O", 0.8469, 0.2473, 0.7897], ["O", 0.2518, 0.9917, 0.9525], ["Ta", 0.8445, 0.1792, 0.5501], ["O", 0.546, 0.5753, 0.4738], ["O", 0.5994, 0.5727, 0.8744], ["Ta", 0.9869, 0.8458, 0.8426], ["Ti", 0.7012, 0.3908, 0.5488], ["Ti", 0.9384, 0.1914, 0.9002], ["Ti", 0.2187, 0.2721, 0.6114], ["O", 0.1078, 0.5561, 0.629], ["O", 0.612, 0.8875, 0.8728], ["Ta", 0.1744, 0.6566, 0.5264], ["Ta", 0.4528, 0.2515, 0.5822], ["Ti", 0.2235, 0.4911, 0.7497], ["O", 0.2391, 0.2038, 0.7385], ["O", 0.5709, 0.0385, 0.4857], ["O", 0.9634, 0.267, 0.9499], ["O", 0.1522, 0.7782, 0.7371], ["O", 0.7325, 0.6944, 0.4879], ["O", 0.2032, 0.7554, 0.6595], ["O", 0.5227, 0.4721, 0.7084], ["Ti", 0.7748, 0.349, 0.7579], ["Ta", 0.9601, 0.5041, 0.8649], ["O", 0.8266, 0.9187, 0.6052], ["O", 0.0022, 0.9929, 0.8341], ["O", 0.8574, 0.5348, 0.6527], ["Ti", 0.8973, 0.0326, 0.623], ["Ta", 0.6593, 0.2284, 0.6307], ["O", 0.4977, 0.0174, 0.7094], ["O", 0.6282, 0.1158, 0.9757], ["O", 0.3547, 0.8957, 0.8773], ["O", 0.6901, 0.6237, 0.7143], ["O", 0.4168, 0.7028, 0.5932], ["O", 0.1342, 0.5096, 0.5041], ["O", 0.7848, 0.1524, 0.6145], ["O", 0.2666, 0.0059, 0.6744], ["Ta", 0.4007, 0.9343, 0.6812], ["O", 0.6021, 0.3444, 0.8643], ["O", 0.2082, 0.5612, 0.6979], ["Ti", 0.1055, 0.7026, 0.6234], ["Ti", 0.5097, 0.4521, 0.8452], ["O", 0.8253, 0.3263, 0.5666], ["O", 0.4635, 0.1887, 0.7557], ["O", 0.7064, 0.708, 0.8183], ["Ti", 0.6106, 0.9866, 0.9119], ["O", 0.9342, 0.3544, 0.8885], ["O", 0.1161, 0.3921, 0.7222], ["O", 0.8528, 0.8712, 0.8727], ["Ta", 0.615, 0.7329, 0.8608], ["Ti", 0.2689, 0.5063, 0.8922], ["Ti", 0.4215, 0.6814, 0.7872], ["O", 0.2758, 0.2136, 0.8179], ["O", 0.6564, 0.2845, 0.745], ["Ti", 0.229, 0.3997, 0.5353], ["O", 0.799, 0.7453, 0.6652], ["O", 0.3855, 0.399, 0.4671], ["Ti", 0.8233, 0.773, 0.6127], ["Ti", 0.8133, 0.6056, 0.8068], ["O", 0.0918, 0.5769, 0.8917], ["O", 0.8407, 0.4569, 0.7198], ["O", 0.1603, 0.7299, 0.5744], ["O", 0.7024, 0.4888, 0.7763], ["O", 0.8778, 0.2094, 0.4977], ["O", 0.0061, 0.3701, 0.6573], ["O", 0.601, 0.333, 0.5852], ["Ti", 0.126, 0.0636, 0.6675], ["Ti", 0.1096, 0.6978, 0.9223], ["Ti", 0.4144, 0.4108, 0.6745], ["O", 0.0537, 0.425, 0.8321], ["O", 0.8364, 0.4769, 0.8312], ["O", 0.7422, 0.9549, 0.9426], ["Ti", 0.8638, 0.3908, 0.6717], ["O", 0.0516, 0.1975, 0.8601], ["Ti", 0.3997, 0.5571, 0.586], ["Ta", 0.3552, 0.2813, 0.7745], ["Ta", 0.8495, 0.1088, 0.7239], ["O", 0.3561, 0.3744, 0.572], ["O", 0.6042, 0.1217, 0.8905], ["O", 0.5152, 0.537, 0.5546], ["O", 0.2261, 0.3939, 0.792], ["O", 0.5171, 0.6248, 0.9568], ["O", 0.3723, 0.8065, 0.7081], ["O", 0.6902, 0.721, 0.9114], ["O", 0.0642, 0.2272, 0.7884], ["Ti", 0.5853, 0.1388, 0.7285], ["O", 0.9296, 0.654, 0.8394], ["O", 0.7218, 0.5351, 0.5411], ["Ta", 0.5879, 0.5569, 0.7463], ["O", 0.3766, 0.8021, 0.977], ["O", 0.7177, 0.1007, 0.5417], ["Ta", 0.1571, 0.3035, 0.8354], ["O", 0.6898, 0.4245, 0.9318], ["O", 0.9506, 0.0959, 0.5749], ["O", 0.1388, 0.809, 0.8446], ["O", 0.1431, 0.3432, 0.573], ["O", 0.3184, 0.6133, 0.7546], ["O", 0.2402, 0.7653, 0.9156], ["O", 0.4464, 0.3577, 0.8089], ["Ta", 0.5261, 0.8147, 0.5875], ["O", 0.0139, 0.8044, 0.9056], ["O", 0.8517, 0.715, 0.5592], ["O", 0.3224, 0.7952, 0.798], ["O", 0.4657, 0.8903, 0.635], ["O", 0.3839, 0.8917, 0.4624], ["Ta", 0.6069, 0.6225, 0.5186], ["O", 0.517, 0.2825, 0.9464], ["O", 0.5227, 0.9498, 0.5609], ["O", 0.556, 0.1392, 0.6009], ["O", 0.1038, 0.5794, 0.7725], ["O", 0.7789, 0.2442, 0.9219], ["O", 0.4703, 0.7308, 0.8425], ["O", 0.5018, 0.5517, 0.7993], ["O", 0.4689, 0.1886, 0.5335], ["O", 0.9701, 0.7532, 0.6213], ["O", 0.0332, 0.9826, 0.6411], ["O", 0.0402, 0.714, 0.5054], ["O", 0.8536, 0.1447, 0.8588], ["O", 0.2296, 0.2899, 0.5024], ["O", 0.2131, 0.3693, 0.8803], ["O", 0.951, 0.0461, 0.9229], ["Ta", 0.8376, 0.6244, 0.696], ["O", 0.7108, 0.0718, 0.7441], ["O", 0.6835, 0.321, 0.5036], ["Ta", 0.8487, 0.389, 0.9373], ["O", 0.7301, 0.6, 0.9783], ["O", 0.9725, 0.8107, 0.7889], ["O", 0.4786, 0.3068, 0.6469], ["O", 0.9897, 0.671, 0.7017], ["O", 0.8799, 0.8267, 0.4691], ["O", 0.4062, 0.5169, 0.6386], ["O", 0.8667, 0.4134, 0.9905], ["Ta", 0.886, 0.688, 0.5085], ["O", 0.0952, 0.6625, 0.9757], ["O", 0.2696, 0.7215, 0.4942], ["O", 0.8711, 0.6398, 0.7585], ["O", 0.2749, 0.5526, 0.5535], ["O", 0.4096, 0.4628, 0.8823], ["Ta", 0.946, 0.1408, 0.8142], ["O", 0.9115, 0.5404, 0.4975], ["O", 0.9246, 0.0529, 0.768], ["Ta", 0.0289, 0.6979, 0.755], ["O", 0.4876, 0.9547, 0.9371], ["Ta", 0.6468, 0.5854, 0.9338], ["O", 0.5465, 0.7534, 0.5342], ["Ta", 0.3438, 0.889, 0.9345], ["Ti", 0.2522, 0.7127, 0.7068], ["Ti", 0.1283, 0.4529, 0.6671], ["O", 0.8559, 0.2582, 0.712], ["Ta", 0.2885, 0.7781, 0.8507], ["O", 0.525, 0.7027, 0.752], ["Ta", 0.6264, 0.265, 0.9096], ["O", 0.2837, 0.624, 0.8565], ["O", 0.2489, 0.3683, 0.6527], ["O", 0.6603, 0.7691, 0.6033], ["O", 0.2553, 0.5354, 0.9432], ["O", 0.7363, 0.3531, 0.6481], ["Ta", 0.8889, 0.9094, 0.9261], ["O", 0.6317, 0.1681, 0.6792], ["O", 0.9224, 0.8429, 0.9739], ["O", 0.341, 0.3912, 0.7301], ["O", 0.8522, 0.0363, 0.6772], ["O", 0.1208, 0.1422, 0.9892]]}, "definitions": "The barrier for holes is the channel's valence edge less the insulator's, and that for electrons is the insulator's conduction edge less the channel's. By our own rule, the glass's valence edge passes over one filled level for every 20 anions, which in oxides usually puts it 0.2 to 0.7 eV under the highest, and with nitrogen can put it further. Its conduction edge passes over up to as many empty levels that are spread over fewer than ten atoms.", "run_times": ["r²SCAN and HSE06 on the channel's crystal in our DFT code (8 atoms): 64 s on 16 vCPUs (AMD EPYC).", "melt, quench and vibrations of the glass with PET-MAD, 6 runs (104 atoms): 1,567 to 2,513 s each on 4 vCPUs (AMD EPYC).", "r²SCAN relaxation of the glass in our DFT code, 6 runs (104 atoms): 155 to 322 s each on 16 vCPUs (AMD EPYC, Intel Xeon).", "levels of the glass in our DFT code, once with HSE06 and twice with dielectric-dependent PBE0, 6 runs (104 atoms): 269 to 443 s each on 16 vCPUs (AMD EPYC, Intel Xeon).", "melt and quench of the insulator on the channel with PET-MAD, 10 runs (256 atoms): 718 to 1,366 s each on 16 vCPUs (AMD EPYC, Intel Xeon).", "r²SCAN relaxation of the stack in our DFT code, 10 runs (256 atoms): 258 to 1,908 s each on 16 vCPUs (AMD EPYC, Intel Xeon)."]}